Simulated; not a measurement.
{"formula": "Ti6Ga5Al", "space_group": "C2/m", "property": "plasma frequency and Fermi velocity", "method": {"name": "r²SCAN", "program": "The DFT code and BoltzTraP2 26.3.1", "known_error": "In our tests on 28 metals, its plasma frequencies missed the measured ones by 13% in the median and were mostly too high, most of all in the magnets Fe and FeSn, at 1.7 and 2.6 times the measured."}, "notes": ["The sums over the Fermi surface are at 300 K, without spin–orbit coupling. The plasma frequency is Drude's, unscreened. All electrons are taken to have one mean free path λ, which isn't calculated. Correlations that make electrons heavier are left out."], "caution": "Some of these results are doubtful; see the notes after them.", "values": {"plasma_frequency_eV": 4.47, "rms_fermi_velocity_1e5_m_per_s": 4.34, "resistivity_times_mean_free_path_1e-16_ohm_m2": 11.2, "lowest_plasma_frequency_eV": 4.01, "highest_plasma_frequency_eV": 4.69, "resistivity_times_mean_free_path_along_best_axis_1e-16_ohm_m2": 10.2, "resistivity_times_mean_free_path_along_worst_axis_1e-16_ohm_m2": 13.5}, "structure": {"cell": {"a": 13.722, "b": 5.586, "c": 4.86, "beta": 90.25}, "sites": [["Ti", "4g", 0, 0.249, 0], ["Ti", "8j", 0.1676, 0.2495, 0.3307], ["Ga", "2c", 0, 0, 0.5], ["Ga", "4i", 0.1662, 0, 0.8316], ["Ga", "4i", 0.3352, 0, 0.171], ["Al", "2d", 0, 0.5, 0.5]], "relaxed_in": "r²SCAN", "starting_structure": "a calculated one from the Alexandria database"}, "ground_state": {"method": "r²SCAN", "program": "dft", "energy_above_hull_meV_per_atom": 2, "magnetic_order": "none"}, "notes_on_the_results": {"notes": ["The plasma frequency is 4.69 eV along b, 4.67 at 18° from [101] and 4.01 at 33° from [10−1], with a root mean square of 4.47. On their own k-mesh, these sums have 0.63 states per eV and atom at the Fermi level.", "The resistivity times λ is 10.2 × 10⁻¹⁶ Ω m² along b, 10.4 at 18° from [101] and 13.5 at 33° from [10−1], with a harmonic mean of 11.2.", "A check of the slopes at some points suggests that the interpolation makes the plasma frequency about 3% too low."]}, "run_times": {"this_property": ["r²SCAN single point with band energies, 22 runs (12 atoms, 240 k-points): from 12 s (bands at 116 k-points) to 51 s (bands at 1,604 k-points) on 16 vCPUs (AMD EPYC), summing to 13 min.", "BoltzTraP2, band interpolation and Boltzmann transport, 4 runs (12 atoms, 9 bands): from 4 s (116 irreducible k-points) to 18 s (2,263 irreducible k-points) on 4 vCPUs (AMD EPYC), summing to 36 s.", "BoltzTraP2, band interpolation and Boltzmann transport, 2 runs (12 atoms, 10 bands): 1.9 min (6,343 irreducible k-points) and 11 min (12,826 irreducible k-points) on 32 vCPUs (AMD EPYC).", "Together these used 10 vCPU-hours."]}}